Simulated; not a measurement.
{"formula": "AgHg2InSe4", "space_group": "Cm", "property": "orbital make-up of the electronic states", "method": {"name": "r²SCAN+rVV10, with Löwdin's projections of the states", "program": "our DFT code", "known_error": "In our tests on 61 crystals, our DFT code and VASP agreed within 0.05 eV on a centre and 1 point on a share nine times in ten, but another choice of orbitals often changes a share by 10 to 60% of itself, and typically moves a centre by 0.1 eV, or by 0.3 for an early metal's d and 0.7 for a metal's p."}, "notes": ["Our DFT code projects the states on free atoms' orbitals, made orthogonal by Löwdin's method, and our own script averages over energy, so counts and shares are approximate.", "A shell's centre is the mean energy of the middle 80% of its filled states, over all its element's atoms, and its marks are the means around their 10% and 90% points. Its count includes its share of the bonds, so a formally empty shell has one too.", "Energies are from the Fermi level, and states are counted down to −12 eV, or −17 for Hg 5d, In 5s, In 5p and Se 4p. A shell may have gaps between its marks, so its centre is a mean and needn't be a level. Weight in a distant band can pull a mark far out, and the centre too.", "Densities of states are of both spins, and are converged to about 5%, except beside narrow peaks and in dips. Those at the Fermi level are averaged over about 0.1 eV, so beside a steep edge they take in its tail.", "The rest of the states lies in shells that aren't named, such as most elements' outer s, or in no orbital, as between the atoms. Most metals' empty p shells aren't projected on, so their neighbours' counts and shares take in part of that weight.", "These states are calculated without spin–orbit coupling, which would split Hg 5d, In 5p and Se 4p.", "The remaining notes are on the crystal's structure and ground state.", "r²SCAN+rVV10 puts Cu's and Ag's filled d levels too high, so such a compound's gap is typically 0.6 to 1.1 eV too narrow, and can close."], "structure": {"cell": {"a": 15.786, "b": 4.29, "c": 7.438, "beta": 116.58}, "sites": [["Ag", "2a", 0, 0, 0], ["Hg", "2a", 0.2285, 0, 0.8406], ["Hg", "2a", 0.7594, 0, 0.4211], ["In", "2a", 0.4927, 0, 0.4447], ["Se", "2a", 0.0417, 0, 0.6841], ["Se", "2a", 0.3079, 0, 0.2674], ["Se", "2a", 0.57, 0, 0.2079], ["Se", "2a", 0.8151, 0, 0.8065]], "relaxed_in": "r²SCAN+rVV10", "starting_structure": "a calculated one, made by putting other elements into a structure from the Materials Project or the Crystallography Open Database and relaxing it with the learned potential PET-OMat"}, "values": {"filled_shells": {"Ag 4d": {"electrons_per_atom": 9.8, "centre_eV": -3.47, "lower_mark_eV": -4.5, "upper_mark_eV": -1.6}, "Hg 5d": {"electrons_per_atom": 10.0, "centre_eV": -6.97, "lower_mark_eV": -7.4, "upper_mark_eV": -5.7}, "In 5s": {"electrons_per_atom": 1.0, "centre_eV": -6.6, "lower_mark_eV": -13.1, "upper_mark_eV": -4.0}, "In 5p": {"electrons_per_atom": 1.6, "centre_eV": null, "lower_mark_eV": null, "upper_mark_eV": -2.0}, "Se 4p": {"electrons_per_atom": 4.8, "centre_eV": -2.97, "lower_mark_eV": -6.1, "upper_mark_eV": -1.0}}, "states_at_the_fermi_level_per_eV_per_atom": 0.007, "mean_states_per_eV_per_atom_in_ranges_from_the_fermi_level": {"−1.5 to 0 eV": 0.46, "−0.3 to 0 eV": 0.11, "0 to 0.3 eV": 0.004, "0 to 1.5 eV": 0.05}, "shares_at_the_fermi_level_percent": {"Se 4p": 72, "Ag 4d": 20, "Hg 5d": 3, "In 5s": 1, "In 5p": 1, "the rest": 5}, "states_at_the_fermi_level_per_eV_per_atom_of_its_element": {"Ag 4d": 0.011, "Hg 5d": 0.001, "In 5s": 0.0, "In 5p": 0.0, "Se 4p": 0.01}}, "ground_state": {"method": "r²SCAN+rVV10", "program": "our DFT code", "energy_above_hull_meV_per_atom": 29, "magnetic_order": "none"}, "notes_on_the_results": {"notes": ["Part of In 5p lies far down, among the s bands, which pull its lower mark down to −13.4 eV, and can pull its centre too, which comes out at −5.90 eV, so neither is given as a value.", "Within 1.5 eV of the Fermi level the density of states, per eV and atom and averaged over about 0.1 eV, is highest (0.86) at the lower end of that range. Within 1.5 eV of the Fermi level it is lowest (0.003) at +0.10 eV."]}, "run_times": {"this_property": ["Our DFT code, r²SCAN+rVV10 single point with density of states (8 atoms, 486 k-points, 2,560-point k-mesh for the density of states): 92 s on 16 vCPUs (AMD EPYC)."]}}